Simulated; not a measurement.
{"formula": "YCo2In", "space_group": "Pmma", "property": "magnetocrystalline anisotropy and orbital moments", "method": {"name": "r²SCAN with spin–orbit coupling, in the projected form, by second variation, summed by tetrahedra, without the spins' canting", "program": "dft", "known_error": "On 20 ferromagnetic metals in our tests, given their measured structures and orders, it had the measured easy direction for 16 and the anisotropy constant within a factor of two for 10, but another order can reverse its sign. r²SCAN has no unique form for spins that can tilt. On 60 random magnets with small cells, in the DFT code but with smearing, older PAW data and coarser k-meshes, the spin–orbit part in its multicollinear form, which we trust less, differed from the projected form's by a median of 21%, and had the other sign for 6."}, "notes": ["The anisotropy is for 0 K, and includes the dipolar energy. We haven't tested the orbital moments against measurements.", "The remaining notes are on the crystal's structure and ground state.", "r²SCAN puts the magnetic metals Cr, Fe and Co too low in energy beside many of their compounds, so one that has been made can seem unstable, most of all where that element is among its competing phases.", "r²SCAN can give a metal moments that are too large, or that the real one lacks, and can choose the wrong order."], "caution": "The crystal's structure or ground state is in some doubt; see the notes after the results.", "values": {"anisotropy_constant_MJ_per_m3": 0.71, "anisotropy_energy_meV_per_magnetic_atom": 0.16, "easy_axis": "a", "hard_axis": "c", "direction_is_clear_of_the_k_point_error": true, "orbital_moments_μB": {"spins along a": {"Y": -0.012, "Co1": 0.096, "Co2": 0.083, "In": -0.002}, "spins along b": {"Y": -0.018, "Co1": 0.081, "Co2": 0.088, "In": 0.0}}}, "structure": {"cell": {"a": 4.981, "b": 4.001, "c": 7.289}, "sites": [["Y", "2e", 0.25, 0, 0.2918], ["Co", "2b", 0, 0.5, 0], ["Co", "2e", 0.25, 0, 0.9178], ["In", "2f", 0.25, 0.5, 0.6495]], "relaxed_in": "r²SCAN", "starting_structure": "a calculated one from the Materials Project"}, "ground_state": {"method": "r²SCAN", "program": "dft", "energy_above_hull_meV_per_atom": 23, "magnetic_order": "antiferromagnetic", "kind_of_order_is_decided_in_this_method": false}, "notes_on_the_results": {"notes": ["In the calculated order, spins are parallel out to 6.39 Å, and opposed in all of the Co2–Co2 pairs at 6.58 Å and in half of the Co1–Co2 pairs at 7.09 Å. An element's sites are numbered as they come in the structure. The real crystal's pattern can be another.", "Spin–orbit coupling is added to the collinear state by second variation. In r²SCAN the spin moments within atomic spheres are Y ±0.10, Co1 ±1.91, Co2 ±1.74 μB.", "The easiest direction is a. Spins along b cost 0.161 meV per magnetic atom more, and along c, the hardest, 0.476. The barrier between the first two is K = 0.71 MJ/m³, to within about 0.02 from the k-points and how they are summed.", "In meV per magnetic atom, the energy along b less that along a is made of +0.162 from spin–orbit coupling in second variation with smearing, +0.004 from removing the smearing and −0.005 from the dipolar fields between the atoms (without a sample's shape). Half the change in each element's spin–orbit energy is Y −0.027, Co +0.158, In +0.033. That splits what two elements cause together equally between them, and would add up to the first part if second order were exact.", "Orbital moments are means over a site's atoms, projected on orthogonalised (Löwdin) atomic orbitals, in second variation, and positive where parallel to the atom's spin.", "The dipolar part is summed over the spin density of the run without spin–orbit coupling. It leaves out each atom's field on itself, taking an atom to be all the points that lie nearest to it. With touching spheres as the atoms, it would be −0.006 meV per magnetic atom, in place of −0.005.", "In its projected form, r²SCAN sees the spin density only along the direction that is being tested, so a tilt of the spins away from that direction has no exchange field. Symmetry lets the spins cant when they lie along some of these directions. The projected form leaves out the energy of that canting, which can exceed the whole anisotropy, and reverse its sign.", "The finest k-mesh has 1,152 points. The directions' energies are summed on it by tetrahedra, which have no smearing but converge more slowly with the k-mesh. The density, the spin and orbital moments and the elements' shares have a Gaussian smearing of 0.1 eV. The PAW data and the cutoff, of 561 eV, are the defaults of the DFT code.", "The remaining notes are on the crystal's structure and ground state.", "The magnetic order is undecided, since the lowest states are too close to rank with confidence."]}, "run_times": {"this_property": ["r²SCAN single point (16 atoms, 144 k-points, spin-polarised): 45 s on 8 vCPUs (Intel Xeon).", "NumPy and SciPy, dipolar sum over the spin density: 10 s on 8 vCPUs (Intel Xeon).", "r²SCAN single point with force-theorem magnetic anisotropy, continued from the converged state (16 atoms, 144 k-points, 1,152-point k-mesh for the non-self-consistent bands, spin-polarised): 5.3 min on 8 vCPUs (Intel Xeon).", "Together these used 50 vCPU-minutes."]}}